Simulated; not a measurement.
{"title": "First ligand exchange, on β-Si₃N₄(0001) with 6.0 NH₂ and 6.0 NH per nm²: GeCl₄ binds at N–H and loses Cl as HCl", "sort": "first ligand exchange", "process": "Steps of this sort occur in a precursor's half-cycle of atomic layer deposition. These molecules and this surface are one of many combinations that were calculated for comparison, and need not be a working process.", "equation": "N–H* + GeCl₄ → N–GeCl₃* + HCl", "notation": "A star marks what is bound to the surface.", "surface": "β-Si₃N₄(0001) with 6.0 NH₂ and 6.0 NH per nm²", "molecules": ["GeCl₄, germanium tetrachloride", "HCl, hydrogen chloride"], "series": [{"series": "on several surfaces: GeCl₄ binds at X–H and loses Cl as HCl", "what_changes": "the surface", "here": "β-Si₃N₄(0001) with 6.0 NH₂ and 6.0 NH per nm²"}, {"series": "on β-Si₃N₄(0001) with 6.0 NH₂ and 6.0 NH per nm²: MCl₄ binds at N–H and loses Cl as HCl", "what_changes": "the central atom M", "here": "Ge"}, {"series": "on β-Si₃N₄(0001) with 6.0 NH₂ and 6.0 NH per nm²: GeL₄ binds at N–H and loses L as HL", "what_changes": "the ligand L", "here": "Cl"}], "method": {"slab": "The slab was cut from the bulk crystal, with five atomic planes. Its lowest layers are held at the bulk's places, and their cut bonds are capped with H. Its top was annealed with the learned potential PET-MAD-S 1.6, and r²SCAN+rVV10 then chose among several forms. The cell has r²SCAN+rVV10's own lattice constants. The crystal's own narrow channels run straight through the slab, to its held back. For this record DFT relaxed all but the 60 held atoms of the slab's 159 (Si₄₅N₆₉H₄₅), in a periodic cell of 13.16 by 13.16 Å at 120° (1.50 nm²) that is 27.5 Å high. Any DFT that went into making the slab beforehand, as for its lattice constants, was done in our DFT code, another plane-wave PAW code.", "dft": "Plane-wave PAW DFT in VASP 6.6.1, with a cutoff of 500 eV, the Γ point alone, Gaussian smearing of 0.01 eV and a dipole correction. Each gas is one molecule in a box, at the same cutoff. The PAW datasets are VASP's Cl_h, Ge_d, H_GW, N_GW_new and Si, whose projectors are applied in real space on slabs. Structures were converged on r²SCAN+rVV10's own forces, to 0.03 eV/Å unless a doubt says otherwise, by our optimiser, in which a learned potential only chooses the next point. Each energy is then a single point from a fresh start, with its total moment held at a whole number. Where a closed shell on a slab had orbitals that polarise easily, or a narrow gap, a start with opposed moments was tried too, and a triplet if that won, if the gap was narrow or, in r²SCAN+rVV10, if one atom had filled and empty levels close together. A molecule with a small gap was tried at other total moments. Other methods began from r²SCAN+rVV10's moments, and on a slab kept an open shell's total. The lowest state is given, and that search can miss a lower one. The values in HSE06-D3(BJ), rev-vdW-DF2 and RPBE are such single points on r²SCAN+rVV10's structures, and not those methods' own minima or saddles. RPBE has no dispersion term, so can put a state that dispersion binds, as it does a large adsorbed molecule, far too high. Short launches in RPBE start each run, seed its spins, and print the charges of r²SCAN+rVV10's orbitals, which they then hold still. Their energies and forces, of which VASP can warn, aren't used.", "search": "Paths were searched with the potential PET-MAD (PET-MAD-S 1.6, learned from r²SCAN without spin), with D3(BJ) added. From 16 choices of reacting atoms it relaxed 209 poses with the bonds half made, tried to climb from 35 of them to saddles, and drove the bonds from 20 other starts, and found 36 paths, repeats included. The choices were of these sorts: at an NH₂ bonded to one Si, with that group's own hydrogen; at an NH₂ bonded to one Si, with the proton brought to an NH bonded to two Si; at an NH₂ bonded to one Si, with the proton brought to an NH₂ bonded to one Si; at an NH bonded to two Si, with that group's own hydrogen; at an NH bonded to two Si, with the proton brought to an NH₂ bonded to one Si; at an NH bonded to two Si, with the proton brought to an NH bonded to two Si. A second learned potential made 158 further searches for saddles and relaxed 200 poses of the adsorbed gas. 5 of the lowest paths were then tried in DFT. The record gives one that runs downhill from the gas if there is one, and otherwise the lowest, preferring those without side reactions. Each saddle has a negative curvature in DFT, and was followed down on both sides. A lower path, or another reaction altogether, may exist. Any barrier between the gas and the path's start wasn't searched for in DFT.", "clusters": "A value “on a cluster” is the slab's in HSE06-D3(BJ), plus the named method's less HSE06-D3(BJ)'s on H14Cl4GeN4Si3, which is cut from each structure around the reacting atoms, with H on its 8 cut bonds. A gas is its own cluster. Those runs are PySCF's, all-electron and scalar-relativistic (X2C), with density fitting and no counterpoise correction. The functionals are in x2c-TZVPPall with added diffuse functions, and the VV10 and rVV10 terms are evaluated on densities that were converged without them. Whatever the cluster leaves out, such as most of a molecule's binding by dispersion, stays the hybrid's. As a test of the cut, the change from r²SCAN+rVV10 to HSE06-D3(BJ) in the barrier differs by 0.04 eV between cluster and slab, or 7% of that value. In six other cases, ωB97M-V's values on a cluster lay a mean 0.07 eV (6%) from its values on the whole slab in our DFT code, mostly binding more, and 0.19 eV (25%) for one adsorption.", "zero_point_terms": "They are harmonic, from the vibrations of 11 atoms at and around the reacting bonds, with all the others held. Each is for r²SCAN+rVV10's own states, and needn't suit a method whose value is between others. DFT's are from central differences of 0.03 Å, which soften the turning of an X–H, so that a free H₂'s or HF's reads up to about 200i cm⁻¹. "}, "known_errors": ["This sort of step missed our check against measurements. Against 4 measured apparent activation energies, of silanes with silica's OH and of water with Al–CH₃, with zero-point terms added, r²SCAN+rVV10 was off by 0.27 eV on average (31% of their mean size), and too low in 2. On the same structures the error was 0.26 eV (30%) in HSE06-D3(BJ), 0.28 eV (33%) in rev-vdW-DF2, 0.48 eV (56%) in RPBE. Of 5 differences over 0.3 eV between those cases, r²SCAN+rVV10 had the right sign in 3, and was off by 0.45 eV (55%) on average. One reference was measured in supercritical CO₂, and one is our slope through two measured rates. No barrier of a metal precursor, or on a nitride, was checked. As a rough test of energies, one molecule's ligand exchanges in r²SCAN+rVV10 released this share of a whole cycle's measured heat, which includes the film's condensation: 72% for Al₂O₃. These checks, and any counts of repeated searches, are from calculations in our DFT code, another code. On our DFT code's structures for 81 cases, VASP's barriers and energies differed from that code's by a mean 0.016 eV in r²SCAN+rVV10 (1.4% of their mean size), by 0.009 eV or less in HSE06-D3(BJ) and RPBE (under 1%), and by 0.031 eV in rev-vdW-DF2 (3%). In the 38 quickest of 64 cases that were repeated whole, r²SCAN+rVV10's values differed by a median 0.013 eV (1%). But three of those searches ended with another path or site, and had values up to fourfold, or 1.5 eV, apart.", "In 97 random steps of this kind, searched with one potential, a second search with twice the tries found a path more than 0.1 eV lower, or one with no barrier, in 16, where barriers averaged 0.9 eV. Three slower ones hadn't ended, and neither search can find a mechanism that wasn't among its routes.", "In our DFT code, a finer k-mesh moved barriers and reaction energies by under 0.01 eV on average (under 1%), and by 0.17 eV at most.", "Energies are electronic ones, extrapolated to no smearing, with no zero-point, thermal or entropy terms and no spin–orbit coupling. They hold for this slab and coverage, and the slab's size wasn't varied for this case."], "doubts": ["Some of these results are doubtful; see the notes after them."], "reacting_bonds": {"site_and_mechanism": "at an NH₂ bonded to one Si, with that group's own hydrogen", "bonds_to_form": ["Ge160–N134"], "bonds_to_break": ["N134–H137", "Ge160–Cl161"], "pairs_that_the_search_drew_together": ["H137–Cl161"]}, "outcome": "Two saddles were found on the path. The path's largest rise is from the path's end to the products apart.", "values": [{"quantity": "barrier", "definition": "The energy of saddle 2 less that of the path's start. It's the path's largest rise from a minimum to a later saddle. In RPBE, another of the path's saddles or minima gives a larger value, which is the one given.", "eV": {"r²SCAN+rVV10": 0.55, "HSE06-D3(BJ)": 0.59, "rev-vdW-DF2": 0.58, "RPBE": 0.56, "ωB97M-V on a cluster": 0.57}, "agreement": "The slab's 3 methods with dispersion span 0.04 eV, or 7% of r²SCAN+rVV10's value.", "zero_point_term_to_add_eV": {"r²SCAN+rVV10": -0.13}}, {"quantity": "saddle's energy from the gas", "definition": "The energy of saddle 2 less that of the reactants apart. It's negative where the saddle lies below the gas's level. In RPBE, another of the path's saddles or minima gives a larger value, which is the one given.", "eV": {"r²SCAN+rVV10": -0.05, "HSE06-D3(BJ)": -0.16, "rev-vdW-DF2": 0.05, "RPBE": 1.26, "ωB97M-V on a cluster": -0.09}, "agreement": "The slab's 3 methods with dispersion disagree on the sign, and span 0.21 eV. RPBE, without dispersion, has the opposite sign to r²SCAN+rVV10.", "zero_point_term_to_add_eV": {"r²SCAN+rVV10": -0.08}}, {"quantity": "reverse barrier, with further reactions", "definition": "The energy of saddle 2 less that of the path's end. It's the largest such rise on the way back from the path's end. In RPBE, another of the path's saddles or minima gives a larger value, which is the one given. It isn't that of the equation as written, since other bonds have changed too (in the path's end, H137–N153 formed).", "eV": {"r²SCAN+rVV10": 0.99, "HSE06-D3(BJ)": 1.09, "rev-vdW-DF2": 0.99, "RPBE": 1.11, "ωB97M-V on a cluster": 1.02}, "agreement": "The slab's 3 methods with dispersion span 0.10 eV, or 10% of r²SCAN+rVV10's value.", "zero_point_term_to_add_eV": {"r²SCAN+rVV10": -0.11}}, {"quantity": "largest rise, with further reactions", "definition": "Each method's own largest rise from one state to a later one, between the reactants and the products, among the states that it calculated. In r²SCAN+rVV10 it's from the path's end to the products apart. It isn't that of the equation as written, since other bonds have changed too (in the path's end, H137–N153 formed).", "eV": {"HSE06-D3(BJ)": 0.96, "rev-vdW-DF2": 0.85, "RPBE": 1.26, "ωB97M-V on a cluster": 0.83}, "zero_point_term_to_add_eV": {"r²SCAN+rVV10": -0.16}}, {"quantity": "adsorption energy", "definition": "The energy of the path's start less that of the reactants apart. It's negative where the gas binds. In that state N134–Ge160 formed already, though none of the step's bonds has parted. Places near the reacting sites were searched, and DFT also began from the lowest pose of a separate search over the whole face.", "eV": {"r²SCAN+rVV10": -0.61, "HSE06-D3(BJ)": -0.75, "rev-vdW-DF2": -0.53, "RPBE": 0.7, "ωB97M-V on a cluster": -0.66}, "agreement": "The slab's 3 methods with dispersion agree on the sign, and span 0.22 eV, or 36% of r²SCAN+rVV10's value. RPBE, without dispersion, has the opposite sign to r²SCAN+rVV10.", "zero_point_term_to_add_eV": {"r²SCAN+rVV10": 0.04}}, {"quantity": "reaction energy", "definition": "The energy of the products apart less that of the reactants apart. It's negative where the step releases energy. The surface after was relaxed from this path's end, and may not be in its lowest form.", "eV": {"r²SCAN+rVV10": -0.11, "HSE06-D3(BJ)": -0.29, "rev-vdW-DF2": -0.09, "RPBE": 0.5, "ωB97M-V on a cluster": -0.28}, "agreement": "The slab's 3 methods with dispersion agree on the sign, and span 0.20 eV, or 182% of r²SCAN+rVV10's value. RPBE, without dispersion, has the opposite sign to r²SCAN+rVV10.", "zero_point_term_to_add_eV": {"r²SCAN+rVV10": -0.13}}, {"quantity": "reaction energy before anything leaves, with further reactions", "definition": "The energy of the path's end less that of the reactants apart. At the path's end the acid is a salt, with its proton on N153, 1.9 Å from the halide. It isn't that of the equation as written, since other bonds have changed too (in the path's end, H137–N153 formed).", "eV": {"r²SCAN+rVV10": -1.04, "HSE06-D3(BJ)": -1.25, "rev-vdW-DF2": -0.94, "RPBE": 0.14, "ωB97M-V on a cluster": -1.11}, "agreement": "The slab's 3 methods with dispersion agree on the sign, and span 0.31 eV, or 30% of r²SCAN+rVV10's value. RPBE, without dispersion, has the opposite sign to r²SCAN+rVV10.", "zero_point_term_to_add_eV": {"r²SCAN+rVV10": 0.03}}, {"quantity": "desorption energy of what leaves, with further reactions", "definition": "The energy of the products apart less that of the path's end. It includes the surface's relaxation afterwards, and no barrier to it was searched for. At the path's end the acid is a salt, with its proton on N153, 1.9 Å from the halide. It isn't that of the equation as written, since other bonds have changed too (in the path's end, H137–N153 formed).", "eV": {"HSE06-D3(BJ)": 0.96, "rev-vdW-DF2": 0.85, "RPBE": 0.36, "ωB97M-V on a cluster": 0.83}, "zero_point_term_to_add_eV": {"r²SCAN+rVV10": -0.16}}], "rate_constants": {"about": "log₁₀ of rates in s⁻¹ over one saddle at one site, by harmonic transition-state theory. Each takes its method's energies, and r²SCAN+rVV10's quantum vibrations of the atoms that the zero-point terms cover, with those under 50 cm⁻¹ raised to that. The spread is that of the methods with dispersion. It isn't the whole error, since tunnelling, other paths, anharmonic motion and the other atoms' entropy are left out. None is given where a barrier is too low for the theory, or from a molecule that the method binds by under 3kT. They haven't been checked against measurements, and aren't rates of growth or etching.", "tables": [{"of": "From the gas over saddle 2. It's for a free site and an ideal gas at 1 Torr, and holds while adsorbed molecules mostly desorb again. None is given where they would mostly fill the site.", "rates": [{"celsius": 100, "log10_per_second": {"r²SCAN+rVV10": 2.1, "HSE06-D3(BJ)": 3.6, "rev-vdW-DF2": 0.7, "RPBE": -15.4, "ωB97M-V on a cluster": 2.7}, "spread_in_decades": 2.9}, {"celsius": 200, "log10_per_second": {"r²SCAN+rVV10": 1.9, "HSE06-D3(BJ)": 3.0, "rev-vdW-DF2": 0.8, "RPBE": -11.9, "ωB97M-V on a cluster": 2.3}, "spread_in_decades": 2.2}, {"celsius": 300, "log10_per_second": {"r²SCAN+rVV10": 1.8, "HSE06-D3(BJ)": 2.7, "rev-vdW-DF2": 0.8, "RPBE": -9.7, "ωB97M-V on a cluster": 2.1}, "spread_in_decades": 1.9}, {"celsius": 400, "log10_per_second": {"r²SCAN+rVV10": 1.7, "HSE06-D3(BJ)": 2.5, "rev-vdW-DF2": 0.9, "RPBE": -8.0, "ωB97M-V on a cluster": 2.0}, "spread_in_decades": 1.6}]}, {"of": "From the path's start over saddle 2. The molecule can desorb instead, so this doesn't rank gases by how readily they react. Another stretch of the step rises by more than this barrier, so the whole step can be slower.", "rates": [{"celsius": 100, "log10_per_second": {"r²SCAN+rVV10": 7.2, "HSE06-D3(BJ)": 6.7, "rev-vdW-DF2": 6.8, "RPBE": null, "ωB97M-V on a cluster": 6.9}, "spread_in_decades": 0.5}, {"celsius": 200, "log10_per_second": {"r²SCAN+rVV10": 8.5, "HSE06-D3(BJ)": 8.1, "rev-vdW-DF2": 8.2, "RPBE": null, "ωB97M-V on a cluster": 8.3}, "spread_in_decades": 0.4}, {"celsius": 300, "log10_per_second": {"r²SCAN+rVV10": 9.3, "HSE06-D3(BJ)": 9.0, "rev-vdW-DF2": 9.1, "RPBE": null, "ωB97M-V on a cluster": 9.2}, "spread_in_decades": 0.3}, {"celsius": 400, "log10_per_second": {"r²SCAN+rVV10": 9.9, "HSE06-D3(BJ)": 9.7, "rev-vdW-DF2": 9.7, "RPBE": null, "ωB97M-V on a cluster": 9.8}, "spread_in_decades": 0.2}]}]}, "notes": ["A separate search over sites and conformers found no product of this equation alone that lies more than 0.05 eV below this path's.", "HSE06-D3(BJ)'s exact exchange is on VASP's coarser grid (PRECFOCK = Fast). "], "states": {"about": "All of these are r²SCAN+rVV10's, unless a key names another method. An atom's number is its place in the cell, and a bonded neighbour is any atom within about 1.3 times the sum of the covalent radii, which at a saddle can be a mere contact. Energies count from the surface before the step, with any arriving gas far away. An imaginary wavenumber is from DFT's curvature along a direction that the optimiser's model gave, so its size is roughly a lower limit. Stiff vibrations are the harmonic ones above 1300 cm⁻¹, of the atoms around the reacting bonds alone. A slab's gap and edges are those of the whole thin slab at its k-points, surface states and underside included, so they aren't the material's own. Where a molecule has no bound empty level, its LUMO is a state of its box. The dipole is the whole cell's, and is positive where its positive end is on top. Bader's charges are from VASP's smooth valence density, in basins that critic2 found, and in tests lay up to 0.23 e from those of our DFT code (about 6% of Si's, and 10% of H's). ", "in_order": [{"state": "the surface before the step", "is": "a minimum", "lengths_Å": {"N134–H137": 1.01}, "stiff_vibrations_per_cm": [1526, 3502, 3553, 3603], "bonded_neighbours_Å": {"N134": "H140 1.01, H137 1.01, Si86 1.73", "H137": "N134 1.01"}, "bader_charges_e": {"N134": -1.65, "H137": 0.41}, "gap_eV": {"r²SCAN+rVV10": 3.7, "HSE06-D3(BJ)": 4.14}, "band_edges_from_the_vacuum_eV": {"r²SCAN+rVV10": {"highest_filled": -4.24, "lowest_empty": -0.54}, "HSE06-D3(BJ)": {"highest_filled": -4.87, "lowest_empty": -0.73}}, "dipole_e_Å": 0.75}, {"state": "the arriving gas", "is": "a molecule of GeCl₄", "lengths_Å": {"Ge160–Cl161": 2.12}, "bonded_neighbours_Å": {"Ge160": "Cl164 2.11, Cl162 2.11, Cl163 2.12, Cl161 2.12", "Cl161": "Ge160 2.12"}, "bader_charges_e": {"Ge160": 1.94, "Cl161": -0.48}, "homo_lumo_gap_eV": {"r²SCAN+rVV10": 5.28, "HSE06-D3(BJ)": 6.34}}, {"state": "the path's start", "is": "a minimum", "energy_eV": -0.61, "lengths_Å": {"Ge160–N134": 1.94, "N134–H137": 1.04, "Ge160–Cl161": 2.33, "H137–Cl161": 2.56}, "stiff_vibrations_per_cm": [1568, 2808, 3156, 3579], "bonded_neighbours_Å": {"N134": "H137 1.04, H140 1.06, Si86 1.82, Ge160 1.94", "H137": "N134 1.04", "Ge160": "N134 1.94, Cl163 2.18, Cl164 2.18, Cl162 2.26, Cl161 2.33", "Cl161": "Ge160 2.33"}, "bader_charges_e": {"N134": -1.65, "H137": 0.51, "Ge160": 1.97, "Cl161": -0.62, "sum over the atoms from the gas": -0.29}, "gap_eV": {"r²SCAN+rVV10": 2.31, "HSE06-D3(BJ)": 3.3}, "dipole_e_Å": -0.38}, {"state": "saddle 1", "is": "a saddle", "energy_eV": -0.13, "lengths_Å": {"Ge160–N134": 1.89, "N134–H137": 1.08, "Ge160–Cl161": 3.35, "H137–Cl161": 1.92}, "angles_deg": {"H137–N134–Ge160": 97, "Cl161–Ge160–N134": 61}, "imaginary_wavenumber_per_cm": 250, "stiff_vibrations_per_cm": [1543, 2565, 3068, 3509], "bonded_neighbours_Å": {"N134": "H140 1.05, H137 1.08, Si86 1.85, Ge160 1.89", "H137": "N134 1.08", "Ge160": "N134 1.89, Cl164 2.11, Cl163 2.11, Cl162 2.12", "Cl161": "none"}, "bader_charges_e": {"N134": -1.63, "H137": 0.52, "Ge160": 1.98, "Cl161": -0.75}, "gap_eV": {"r²SCAN+rVV10": 1.95, "HSE06-D3(BJ)": 2.98}, "dipole_e_Å": 0.04}, {"state": "intermediate 1", "is": "a minimum", "energy_eV": -0.37, "lengths_Å": {"Ge160–N134": 1.89, "N134–H137": 1.07, "Ge160–Cl161": 3.31, "H137–Cl161": 1.98}}, {"state": "saddle 2", "is": "a saddle", "energy_eV": -0.05, "lengths_Å": {"Ge160–N134": 1.82, "N134–H137": 1.76, "Ge160–Cl161": 3.44, "H137–Cl161": 1.35}, "angles_deg": {"H137–N134–Ge160": 91, "Cl161–Ge160–N134": 63}, "stiff_vibrations_per_cm": [2017, 3195, 3638], "bonded_neighbours_Å": {"N134": "H140 1.04, Si86 1.80, Ge160 1.82", "H137": "Cl161 1.35", "Ge160": "N134 1.82, Cl164 2.13, Cl163 2.14, Cl162 2.14", "Cl161": "H137 1.35"}, "bader_charges_e": {"N134": -1.68, "H137": 0.37, "Ge160": 1.97, "Cl161": -0.45}, "gap_eV": {"r²SCAN+rVV10": 2.38, "HSE06-D3(BJ)": 3.4}, "dipole_e_Å": 0.09}, {"state": "the path's end", "is": "a minimum", "energy_eV": -1.04, "lengths_Å": {"Ge160–N134": 1.78, "N134–H137": 4.54, "Ge160–Cl161": 4.77, "H137–Cl161": 1.87}, "stiff_vibrations_per_cm": [1550, 2378, 3098, 3477], "bonded_neighbours_Å": {"N134": "H140 1.04, Si86 1.74, Ge160 1.78", "H137": "N153 1.09", "Ge160": "N134 1.78, Cl164 2.13, Cl163 2.14, Cl162 2.15", "Cl161": "none"}, "bader_charges_e": {"N134": -1.77, "H137": 0.53, "Ge160": 2.0, "Cl161": -0.77}, "gap_eV": {"r²SCAN+rVV10": 2.96, "HSE06-D3(BJ)": 3.95}, "dipole_e_Å": -0.52, "other_bonds_since_the_reactants": "H137–N153 formed"}, {"state": "the surface after the step", "is": "a minimum", "lengths_Å": {"Ge160–N134": 1.77}, "stiff_vibrations_per_cm": [3059, 3550], "bonded_neighbours_Å": {"N134": "H140 1.04, Si86 1.74, Ge160 1.77", "Ge160": "N134 1.77, Cl164 2.14, Cl163 2.15, Cl162 2.15"}, "bader_charges_e": {"N134": -1.75, "Ge160": 1.99}, "gap_eV": {"r²SCAN+rVV10": 2.54, "HSE06-D3(BJ)": 3.51}, "band_edges_from_the_vacuum_eV": {"r²SCAN+rVV10": {"highest_filled": -4.93, "lowest_empty": -2.38}, "HSE06-D3(BJ)": {"highest_filled": -5.54, "lowest_empty": -2.03}}, "dipole_e_Å": 0.19}, {"state": "the leaving gas", "is": "a molecule of HCl", "lengths_Å": {"H137–Cl161": 1.28}, "stiff_vibrations_per_cm": [2973], "bonded_neighbours_Å": {"H137": "Cl161 1.28", "Cl161": "H137 1.28"}, "bader_charges_e": {"H137": 0.29, "Cl161": -0.29}, "homo_lumo_gap_eV": {"r²SCAN+rVV10": 7.8, "HSE06-D3(BJ)": 8.31}}]}, "structures": {"about": "Positions in Å of the reacting groups and the atoms that hold them, with the vacuum along +z. The slab is periodic in its plane, so two bonded atoms may be printed a cell apart. The minima and saddles are r²SCAN+rVV10's.", "the path's start": "Si86 1.53 9.86 12.97; N134 2.21 8.86 14.33; H137 3.23 8.93 14.11; H140 1.98 7.86 14.05; N153 6.80 9.14 14.46; Ge160 2.16 8.93 16.26; Cl161 4.20 7.82 16.20; Cl162 0.16 9.99 16.32; Cl163 3.12 10.62 17.24; Cl164 1.28 7.18 17.20", "saddle 1": "Si86 1.51 9.89 12.95; N134 1.82 8.84 14.44; H137 2.85 8.56 14.59; H140 1.43 7.91 14.18; N153 6.93 9.13 14.55; Ge160 1.42 9.24 16.25; Cl161 4.28 7.67 15.51; Cl162 -0.40 10.30 16.53; Cl163 2.91 10.49 17.06; Cl164 1.17 7.40 17.27", "saddle 2": "Si86 1.51 9.84 13.02; N134 1.87 8.89 14.50; H137 3.39 8.28 15.13; H140 1.58 7.92 14.30; N153 6.92 9.08 14.51; Ge160 1.33 9.36 16.18; Cl161 4.36 7.76 15.90; Cl162 -0.53 10.36 16.53; Cl163 2.75 10.67 17.08; Cl164 1.14 7.55 17.30", "the path's end": "Si86 1.52 9.82 13.01; N134 2.04 8.84 14.35; H137 6.51 8.29 15.01; H140 1.92 7.84 14.10; N153 6.77 9.18 14.44; Ge160 2.03 9.06 16.11; Cl161 6.25 6.84 16.17; Cl162 0.33 10.15 16.84; Cl163 3.74 10.11 16.83; Cl164 2.01 7.14 17.03"}, "notes_on_the_results": {"doubts": ["Off the path, the search met a minimum at -0.75 eV in r²SCAN+rVV10, in which bonds have already changed (H137–N143 formed, and N134–H137 parted). So there may be an easier way, and no value counts from it.", "By the path's end, H137–N153 formed too. The equation doesn't show that, and the energies include it."]}, "run_times": ["search for the step's paths with the learned potential PET-MAD and D3(BJ) (164 atoms): 11,335 s on 16 vCPUs (Intel Xeon).", "first guesses at the step's saddles with the learned potential PET-MAD and D3(BJ) (164 atoms): 796 s on 16 vCPUs (AMD EPYC).", "searches for saddles and their ends with a learned potential, and not DFT, 3 runs (164 atoms): 28 to 632 s each on one shared H100.", "relaxations with a learned potential, and not DFT, 2 runs (162 to 164 atoms): 26 to 51 s each on one shared H100.", "checks of the proposed structures with the learned potential PET-MAD and D3(BJ), 2 runs (164 atoms): 37 to 2,043 s each on 8 vCPUs (Intel Xeon).", "search for the lowest product with the learned potential PET-MAD and D3(BJ) (164 atoms): 410 s on 16 vCPUs (Intel Xeon).", "single points of a molecule or a capped cluster in HSE06-D3(BJ), ωB97M-V, r²SCAN+rVV10, in a triple-zeta basis, in PySCF, 3 runs (2 to 21 atoms): 7 to 115 s each on 8 vCPUs (AMD EPYC, Intel Xeon).", "single points of a molecule or a capped cluster in HSE06-D3(BJ), ωB97M-V, r²SCAN+rVV10, in a triple-zeta basis, in PySCF, 6 runs (24 to 26 atoms): 203 to 350 s each on 16 vCPUs (AMD EPYC, Intel Xeon)."]}